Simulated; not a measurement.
{"formula": "BeO", "space_group": "P6_3mc", "property": "a dopant's or impurity's charge states, levels and formation energy", "of": {"defect": "P on Be's site"}, "series": ["Guests on Be's site in BeO (P6_3mc)", "P on Be's site in different crystals"], "results": {"r²SCAN": {"method": {"name": "r²SCAN supercell at one k-point, searched from several starting structures in PBEsol, corrected for its size, and set against HSE06's band edges, with the energies of the states that are stable or nearly so from a larger supercell of 224 atoms", "program": "VASP 6.6.1 for the supercells and the alignment of the band edges, and our DFT code for the host's permittivities, gap in HSE06 and competing phases, with our own scripts for the search, the relaxations and the size correction", "known_error": "As it's run here, against 16 measured levels of s and p elements on a site (12 in Si or Ge), this method was 0.09 eV off on average, or 7% of the gap (34% at worst), where guessing mid-gap is 31% off. That passed our mark. It gave no value for 2 more. The tests of the method as it's run here weren't blind: the calculation, and our rules for which values count, were refined after results on those cases had been seen, though nothing was fitted to them. Formation energies were checked only for 8 interstitial 3d metals in Si, and were 0.43 eV (16%) from measured ones on average, and mostly too low.", "formation_energies": "They are VASP's, all raised by 0.03 eV, which is our DFT code's difference from it on single points at a charge of +1, each with its own elements. That is because VASP's PAW files here are lighter. At a charge of −5 the shifted energy still lies about 0.18 eV above our DFT code's."}, "values": {"host_band_gap_in_HSE06_eV": 9.56, "stable_charges": [3, 1, 0, -1, -2, -3, -5], "transition_levels": [{"charges": "+3/+1", "above_valence_band_eV": 4.58, "below_conduction_band_eV": 4.98}, {"charges": "+1/0", "above_valence_band_eV": 5.72, "below_conduction_band_eV": 3.84}, {"charges": "0/-1", "above_valence_band_eV": 6.0, "below_conduction_band_eV": 3.57}, {"charges": "-1/-2", "above_valence_band_eV": 6.88, "below_conduction_band_eV": 2.68}, {"charges": "-2/-3", "above_valence_band_eV": 7.3, "below_conduction_band_eV": 2.27}, {"charges": "-3/-5", "above_valence_band_eV": 8.8, "below_conduction_band_eV": 0.77}], "formation_energy_with_fermi_level_at_valence_band_top_eV": {"+3": -7.08, "+2": -2.25, "+1": 2.08, "0": 7.8, "-1": 13.8, "-2": 20.68, "-3": 27.98, "-4": 37.29, "-5": 45.58}, "formation_energy_with_fermi_level_in_mid_gap_eV": 6.87, "growth_for_these_energies": {"favours_the_defect": "most", "chemical_potentials_from_elements_at_0_K_eV": {"P": 0.0, "Be": -2.5}, "in_equilibrium_with": ["elemental P", "solid Be₃(PO₄)₂ (structure by analogy)"]}, "unpaired_electrons": {"+3": 0, "+1": 0, "0": 1, "-1": 0, "-2": 1, "-3": 0, "-5": 0}, "capture_of_a_carrier": {"charge_before": 2, "captures": "hole", "zero_phonon_line_eV": 4.83, "relaxation_energy_eV": 3.04, "mean_phonon_energy_meV": 85, "huang_rhys_factor": 35.9, "classical_barrier_to_nonradiative_capture_eV": 0.26, "emission_peak_if_radiative_eV": 1.79, "emission_width_at_300_K_eV": 1.24}}, "bader_charges": {"method": "Bader's partition of r²SCAN's density in our DFT code, on VASP's structures and spins, in units of e. They are usually much smaller than formal charges.", "by_the_cell's_charge": {"+3": {"guest": 3.9, "atom_that_it_replaces": 1.76, "nearest_neighbours": [{"element": "O", "count": 4, "mean_charge": -1.66, "in_the_perfect_crystal": -1.76}]}, "+1": {"guest": 2.29, "atom_that_it_replaces": 1.76, "nearest_neighbours": [{"element": "O", "count": 3, "mean_charge": -1.67, "in_the_perfect_crystal": -1.76}]}, "0": {"guest": 1.32, "atom_that_it_replaces": 1.76, "nearest_neighbours": [{"element": "O", "count": 3, "mean_charge": -1.65, "in_the_perfect_crystal": -1.76}]}, "−1": {"guest": 0.56, "atom_that_it_replaces": 1.76, "nearest_neighbours": [{"element": "Be", "count": 2, "mean_charge": 1.76, "in_the_perfect_crystal": 1.76}, {"element": "O", "count": 3, "mean_charge": -1.64, "in_the_perfect_crystal": -1.76}]}, "−2": {"guest": -0.1, "atom_that_it_replaces": 1.76, "nearest_neighbours": [{"element": "Be", "count": 1, "mean_charge": 1.72, "in_the_perfect_crystal": 1.76}, {"element": "O", "count": 2, "mean_charge": -1.68, "in_the_perfect_crystal": -1.76}]}, "−3": {"guest": -0.79, "atom_that_it_replaces": 1.76, "nearest_neighbours": [{"element": "Be", "count": 2, "mean_charge": 1.72, "in_the_perfect_crystal": 1.76}, {"element": "O", "count": 2, "mean_charge": -1.7, "in_the_perfect_crystal": -1.76}]}, "−5": {"guest": -2.27, "atom_that_it_replaces": 1.76, "nearest_neighbours": [{"element": "Be", "count": 6, "mean_charge": 1.73, "in_the_perfect_crystal": 1.76}, {"element": "O", "count": 4, "mean_charge": -1.77, "in_the_perfect_crystal": -1.76}]}}}, "second_code": {"method": "Our DFT code repeated the stable states in r²SCAN as single points on VASP's structures and spins, with its own PAW files and its own energies of the elements. It then searched each for a lower electronic state, with the spin free and the atoms held. The structures, the band edges, any change in a larger supercell and any hydrogen-like estimate are taken from the first calculation, so those aren't checked.", "levels_above_valence_band": {"(+3/+1)": {"VASP_eV": 4.58, "dft_eV": 4.54, "difference_as_percent_of_the_gap": -0.4}, "(+1/0)": {"VASP_eV": 5.72, "dft_eV": 5.68, "difference_as_percent_of_the_gap": -0.4}, "(0/−1)": {"VASP_eV": 6.0, "dft_eV": 5.97, "difference_as_percent_of_the_gap": -0.3}, "(−1/−2)": {"VASP_eV": 6.88, "dft_eV": 6.89, "difference_as_percent_of_the_gap": 0.1}, "(−2/−3)": {"VASP_eV": 7.3, "dft_eV": 7.26, "difference_as_percent_of_the_gap": -0.4}, "(−3/−5)": {"VASP_eV": 8.8, "dft_eV": 8.76, "difference_as_percent_of_the_gap": -0.4}}, "formation_energy_from_the_elements_in_mid_gap": {"VASP_eV": 9.33, "dft_eV": 9.36, "difference_as_percent": 0.3}, "search_by_charge": {"+3": "It found no state more than 0.05 eV lower.", "+1": "It found no state more than 0.05 eV lower.", "0": "It found no state more than 0.05 eV lower.", "−1": "It found no state more than 0.05 eV lower.", "−2": "It found no state more than 0.05 eV lower.", "−3": "It found no state more than 0.05 eV lower.", "−5": "It found no state more than 0.05 eV lower."}}, "g0w0": {"method": "Our DFT code ran G₀W₀ from r²SCAN, without spin–orbit coupling, on the host's own cell, with a k-mesh of 5×5×3, and on the defect's closed shells, with the supercell's 104 sites and one k-point. A closed shell's quasiparticle gives the level with the atoms held, and our own code corrects that for the cell's size, taking its charge as a point. VASP's energy of the relaxation that follows is added where an electron leaves, and subtracted where one arrives. A level that takes several electrons at once is the mean of its steps. These levels weren't converged in the cell's size or checked against measurements, and a d or f level can depend strongly on the functional from which G₀W₀ starts.", "host's_gap_eV": 11.27, "levels": {"(+3/+1)": {"r²SCAN's_level_as_percent_of_HSE06's_gap": 48, "G₀W₀'s_level_above_its_valence_band_eV": 5.4, "as_percent_of_its_gap": 48, "steps": [{"from_charge": 3, "to_charge": 2, "G₀W₀'s_level_with_the_atoms_held_eV": 8.84, "r²SCAN's_relaxation_energy_eV": 3.1, "change_in_a_larger_supercell_eV": 0.09}, {"from_charge": 1, "to_charge": 2, "G₀W₀'s_level_with_the_atoms_held_eV": 2.66, "r²SCAN's_relaxation_energy_eV": 2.27, "change_in_a_larger_supercell_eV": 0.04}]}, "(+1/0)": {"r²SCAN's_level_as_percent_of_HSE06's_gap": 60, "G₀W₀'s_level_above_its_valence_band_eV": 6.65, "as_percent_of_its_gap": 59, "steps": [{"from_charge": 1, "to_charge": 0, "G₀W₀'s_level_with_the_atoms_held_eV": 9.07, "r²SCAN's_relaxation_energy_eV": 2.4, "change_in_a_larger_supercell_eV": -0.03}]}, "(0/−1)": {"r²SCAN's_level_as_percent_of_HSE06's_gap": 63, "G₀W₀'s_level_above_its_valence_band_eV": 6.7, "as_percent_of_its_gap": 59, "steps": [{"from_charge": -1, "to_charge": 0, "G₀W₀'s_level_with_the_atoms_held_eV": 5.42, "r²SCAN's_relaxation_energy_eV": 1.37, "change_in_a_larger_supercell_eV": -0.09}]}, "(−1/−2)": {"r²SCAN's_level_as_percent_of_HSE06's_gap": 72, "G₀W₀'s_level_above_its_valence_band_eV": 7.83, "as_percent_of_its_gap": 69, "steps": [{"from_charge": -1, "to_charge": -2, "G₀W₀'s_level_with_the_atoms_held_eV": 10.47, "r²SCAN's_relaxation_energy_eV": 2.47, "change_in_a_larger_supercell_eV": -0.17}]}, "(−2/−3)": {"r²SCAN's_level_as_percent_of_HSE06's_gap": 76, "G₀W₀'s_level_above_its_valence_band_eV": 8.08, "as_percent_of_its_gap": 72, "steps": [{"from_charge": -3, "to_charge": -2, "G₀W₀'s_level_with_the_atoms_held_eV": 6.84, "r²SCAN's_relaxation_energy_eV": 1.41, "change_in_a_larger_supercell_eV": -0.17}]}, "(−3/−5)": {"r²SCAN's_level_as_percent_of_HSE06's_gap": 92, "G₀W₀'s_level_above_its_valence_band_eV": 9.9, "as_percent_of_its_gap": 88, "steps": [{"from_charge": -3, "to_charge": -4, "G₀W₀'s_level_with_the_atoms_held_eV": 13.42, "r²SCAN's_relaxation_energy_eV": 2.39, "doubt": "Relaxed from its copy nearest the initial structure, the final state lies 0.06 eV higher in this supercell, so the relaxation energy is unsure by at least that difference.", "change_in_a_larger_supercell_eV": -0.34}, {"from_charge": -5, "to_charge": -4, "G₀W₀'s_level_with_the_atoms_held_eV": 7.61, "r²SCAN's_relaxation_energy_eV": 1.4, "change_in_a_larger_supercell_eV": 0.1}]}}}}, "HSE06": {"method": {"name": "HSE06 supercell at one k-point, with the atoms relaxed from where r²SCAN left them after a search in PBEsol, and corrected for its size, with r²SCAN's changes of energy in a larger supercell of 224 atoms", "program": "Our DFT code, after the semilocal runs in VASP 6.6.1, with our own scripts for the search, the relaxations and the size correction", "known_error": "As it's run here, against 18 measured levels of s and p elements on a site (13 in Si or Ge), this method was 0.08 eV off on average, or 9% of the gap (36% at worst), and mostly too high, where guessing mid-gap is 32% off. That passed our mark. The tests of the method as it's run here weren't blind: the calculation, and our rules for which values count, were refined after results on those cases had been seen, though nothing was fitted to them."}, "values": {"host_band_gap_eV": 9.56, "stable_charges": [3, 1, 0, -1, -2, -3, -5], "transition_levels": [{"charges": "+3/+1", "above_valence_band_eV": 4.45, "below_conduction_band_eV": 5.11}, {"charges": "+1/0", "above_valence_band_eV": 5.69, "below_conduction_band_eV": 3.87}, {"charges": "0/-1", "above_valence_band_eV": 5.82, "below_conduction_band_eV": 3.75}, {"charges": "-1/-2", "above_valence_band_eV": 6.77, "below_conduction_band_eV": 2.79}, {"charges": "-2/-3", "above_valence_band_eV": 7.05, "below_conduction_band_eV": 2.51}, {"charges": "-3/-5", "above_valence_band_eV": 8.65, "below_conduction_band_eV": 0.92}]}}, "DD-RSH-CAM": {"method": {"name": "DD-RSH-CAM supercell at one k-point, with the atoms relaxed from where r²SCAN left them after a search in PBEsol, and corrected for its size, with r²SCAN's changes of energy in a larger supercell of 224 atoms", "program": "Our DFT code, after the semilocal runs in VASP 6.6.1, with our own scripts for the search, the relaxations and the size correction", "known_error": "As it's run here, against 16 measured levels of s and p elements on a site (13 in Si or Ge), this method was 0.10 eV off on average, or 10% of the gap (42% at worst), and mostly too high, where guessing mid-gap is 31% off. That passed our mark. It gave no value for 2 more. The tests of the method as it's run here weren't blind: the calculation, and our rules for which values count, were refined after results on those cases had been seen, though nothing was fitted to them."}, "values": {"host_band_gap_eV": 11.66, "stable_charges": [3, 1, 0, -1, -2, -3, -5], "transition_levels": [{"charges": "+3/+1", "above_valence_band_eV": 6.07, "below_conduction_band_eV": 5.59}, {"charges": "+1/0", "above_valence_band_eV": 7.28, "below_conduction_band_eV": 4.39}, {"charges": "0/-1", "above_valence_band_eV": 7.31, "below_conduction_band_eV": 4.36}, {"charges": "-1/-2", "above_valence_band_eV": 8.01, "below_conduction_band_eV": 3.66}, {"charges": "-2/-3", "above_valence_band_eV": 8.38, "below_conduction_band_eV": 3.29}, {"charges": "-3/-5", "above_valence_band_eV": 10.09, "below_conduction_band_eV": 1.57}], "capture_of_a_carrier": {"charge_before": 0, "captures": "hole", "zero_phonon_line_eV": 7.28, "relaxation_energy_eV": 2.71, "mean_phonon_energy_meV": 68, "huang_rhys_factor": 40.0, "classical_barrier_to_nonradiative_capture_eV": 1.93, "emission_peak_if_radiative_eV": 4.57, "emission_width_at_300_K_eV": 1.09}}}}, "agreement": "The functionals r²SCAN, HSE06 and DD-RSH-CAM agree that this defect can turn positive (a donor level) or negative (an acceptor level), and that it is stable at a charge of +3, +1, 0, −1, −2, −3 and −5. A level counts here however deep it is, and needn't dope the crystal. Of the levels that can be compared, (+3/+1) differs most: r²SCAN, HSE06 and DD-RSH-CAM put it 48%, 47% and 52% of the way up their gaps, and differ by 5% of the gap. These results aren't independent: the hybrids start from r²SCAN's structures and spins, or from each other's, and try no other charge, and r²SCAN takes HSE06's band edges.", "formation_energy_from_the_elements_in_mid_gap": {"about": "The guest comes from its element at 0 K, and any atom that it replaces returns to its own, so no compound limits their chemical potentials. The Fermi level is in the middle of HSE06's gap, and each method has its own lowest charge there. The elements have r²SCAN's structures and magnetic orders in each method, but for weak moments and moves worth under 0.05 eV, and any change that r²SCAN found in a larger supercell is added in each. Unless it's noted otherwise, the r²SCAN and rev-vdW-DF2 values are VASP's, shifted by our DFT code's difference from it on single points in r²SCAN. The HSE06 value comes from the same code and supercells as its levels, with no dispersion forces. The rev-vdW-DF2 value comes from single points in VASP on r²SCAN's structures and spins, at each charge within 0.5 eV of the lowest in r²SCAN. HSE06's and rev-vdW-DF2's formation energies haven't been checked against measurements.", "r²SCAN": {"program": "VASP, shifted towards our DFT code", "charge": 1, "energy_eV": 9.36}, "HSE06": {"program": "our DFT code", "charge": 1, "energy_eV": 9.17, "by_charge_with_fermi_level_at_valence_band_top_eV": {"+3": -4.52, "+1": 4.38, "0": 10.07, "−1": 15.89, "−2": 22.67, "−3": 29.72, "−5": 47.01}}, "rev-vdW-DF2": {"program": "VASP, shifted towards our DFT code", "charge": 1, "energy_eV": 9.2}, "agreement": {"on_the_sign": "they agree", "spread_eV": 0.19, "spread_as_percent_of_the_mean_size": 2}}, "explaining_quantities": {"about": "These are for the first supercell, and the charges that came out stable, except those whose energy is only an estimate. Each functional relaxes from the last one's structure, and stops once it's predicted to gain under 8 meV more (16 in r²SCAN, after its first step), so distances may be a few hundredths of an Å off its own minimum, or still the last one's. One k-point can split bonds that should be equal, by as much as 6% for a soft centre in a narrow gap, and so a splitting of that size doesn't show a real distortion. A guest's move off its site may be false too. Orbitals are Kohn–Sham ones at the supercell's one k-point, which misses the band edges, and count from that functional's own valence-band top with no correction for the cell's charge, so they aren't transition levels. The nearest atoms needn't all be bonded.", "host_band_edges_on_r²SCAN's_structure_with_the_mean_potentials_aligned": {"r²SCAN": {"valence_band_top_eV": 0.0, "conduction_band_bottom_eV": 8.57}, "HSE06": {"valence_band_top_eV": -0.89, "conduction_band_bottom_eV": 8.67}}, "host_static_permittivity_in_r²SCAN_principal_values": [6.7, 6.7, 7.5], "r²SCAN": {"moments_and_shares": "within VASP's atomic spheres", "nearest_atoms_of_the_replaced_atom_Å": {"O": [1.64, 1.64, 1.64, 1.65]}, "by_charge": {"+3": {"nearest_atoms_Å": {"O": [1.55, 1.55, 1.55, 1.55]}, "guest_off_its_site_Å": 0.01, "largest_move_of_a_host_atom_Å": 0.2, "the_cell's_moment_μB": 0, "highest_filled_orbital": {"eV": -0.35, "percent_on_the_guest": 0}, "lowest_empty_orbital": {"eV": 7.58, "percent_on_the_guest": 18}}, "+1": {"nearest_atoms_Å": {"O": [1.65, 1.67, 1.67, 2.36]}, "guest_off_its_site_Å": 0.13, "largest_move_of_a_host_atom_Å": 0.69, "the_cell's_moment_μB": 0, "highest_filled_orbital": {"eV": 2.96, "percent_on_the_guest": 28}, "lowest_empty_orbital": {"eV": 6.76, "percent_on_the_guest": 40}}, "0": {"nearest_atoms_Å": {"O": [1.76, 1.77, 2.05, 2.33]}, "guest_off_its_site_Å": 0.41, "largest_move_of_a_host_atom_Å": 0.52, "the_cell's_moment_μB": 1, "moment_on_the_guest_μB": 0.36, "highest_filled_orbital": {"eV": 3.9, "percent_on_the_guest": 50}, "lowest_empty_orbital": {"eV": 5.64, "percent_on_the_guest": 53}}, "-1": {"nearest_atoms_Å": {"O": [1.9, 1.91, 1.92], "Be": [2.26, 2.32]}, "guest_off_its_site_Å": 0.43, "largest_move_of_a_host_atom_Å": 0.51, "the_cell's_moment_μB": 0, "highest_filled_orbital": {"eV": 4.53, "percent_on_the_guest": 50}, "lowest_empty_orbital": {"eV": 7.15, "percent_on_the_guest": 44}}, "-2": {"nearest_atoms_Å": {"O": [1.7, 1.99], "Be": [2.05, 2.11]}, "guest_off_its_site_Å": 0.77, "largest_move_of_a_host_atom_Å": 0.63, "the_cell's_moment_μB": 1, "moment_on_the_guest_μB": 0.37, "highest_filled_orbital": {"eV": 4.35, "percent_on_the_guest": 44}, "lowest_empty_orbital": {"eV": 6.06, "percent_on_the_guest": 47}}, "-3": {"nearest_atoms_Å": {"O": [1.84, 2.06], "Be": [1.98, 2.11]}, "guest_off_its_site_Å": 0.85, "largest_move_of_a_host_atom_Å": 0.87, "the_cell's_moment_μB": 0, "highest_filled_orbital": {"eV": 4.75, "percent_on_the_guest": 46}, "lowest_empty_orbital": {"eV": 9.03, "percent_on_the_guest": 26}}, "-5": {"nearest_atoms_Å": {"Be": [2.08, 2.11, 2.11, 2.12, 2.15, 2.5], "O": [2.35, 2.4, 2.43, 2.5]}, "guest_off_its_site_Å": 0.43, "largest_move_of_a_host_atom_Å": 1.06, "the_cell's_moment_μB": 0, "highest_filled_orbital": {"eV": 4.32, "percent_on_the_guest": 39}, "lowest_empty_orbital": {"eV": 9.14, "percent_on_the_guest": 2}}}}, "HSE06": {"moments_and_shares": "Hirshfeld's and Voronoi's, in our DFT code", "nearest_atoms_of_the_replaced_atom_Å": {"O": [1.64, 1.64, 1.64, 1.65]}, "by_charge": {"+3": {"nearest_atoms_Å": {"O": [1.54, 1.54, 1.54, 1.55]}, "guest_off_its_site_Å": 0.01, "largest_move_of_a_host_atom_Å": 0.21, "the_cell's_moment_μB": 0, "highest_filled_orbital": {"eV": -0.37, "percent_on_the_guest": 0}, "lowest_empty_orbital": {"eV": 8.76, "percent_on_the_guest": 15}}, "+1": {"nearest_atoms_Å": {"O": [1.65, 1.66, 1.66, 2.35]}, "guest_off_its_site_Å": 0.12, "largest_move_of_a_host_atom_Å": 0.68, "the_cell's_moment_μB": 0, "highest_filled_orbital": {"eV": 3.15, "percent_on_the_guest": 31}, "lowest_empty_orbital": {"eV": 7.95, "percent_on_the_guest": 42}}, "0": {"nearest_atoms_Å": {"O": [1.71, 1.73, 2.14, 2.34]}, "guest_off_its_site_Å": 0.41, "largest_move_of_a_host_atom_Å": 0.58, "the_cell's_moment_μB": 1, "moment_on_the_guest_μB": 0.52, "highest_filled_orbital": {"eV": 4.14, "percent_on_the_guest": 49}, "lowest_empty_orbital": {"eV": 6.67, "percent_on_the_guest": 50}}, "-1": {"nearest_atoms_Å": {"O": [1.9, 1.9, 1.93], "Be": [2.26, 2.32]}, "guest_off_its_site_Å": 0.44, "largest_move_of_a_host_atom_Å": 0.49, "the_cell's_moment_μB": 0, "highest_filled_orbital": {"eV": 4.73, "percent_on_the_guest": 48}, "lowest_empty_orbital": {"eV": 8.21, "percent_on_the_guest": 41}}, "-2": {"nearest_atoms_Å": {"O": [1.69, 2.01], "Be": [2.02, 2.1]}, "guest_off_its_site_Å": 0.82, "largest_move_of_a_host_atom_Å": 0.64, "the_cell's_moment_μB": 1, "moment_on_the_guest_μB": 0.52, "highest_filled_orbital": {"eV": 4.63, "percent_on_the_guest": 45}, "lowest_empty_orbital": {"eV": 7.11, "percent_on_the_guest": 46}}, "-3": {"nearest_atoms_Å": {"O": [1.83, 2.06], "Be": [1.98, 2.1]}, "guest_off_its_site_Å": 0.87, "largest_move_of_a_host_atom_Å": 0.86, "the_cell's_moment_μB": 0, "highest_filled_orbital": {"eV": 4.99, "percent_on_the_guest": 47}, "lowest_empty_orbital": {"eV": 10.18, "percent_on_the_guest": 18}}, "-5": {"nearest_atoms_Å": {"Be": [2.08, 2.11, 2.11, 2.11, 2.15, 2.5], "O": [2.35, 2.38, 2.43, 2.51]}, "guest_off_its_site_Å": 0.44, "largest_move_of_a_host_atom_Å": 1.05, "the_cell's_moment_μB": 0, "highest_filled_orbital": {"eV": 4.59, "percent_on_the_guest": 40}, "lowest_empty_orbital": {"eV": 10.06, "percent_on_the_guest": 9}}}}, "DD-RSH-CAM": {"moments_and_shares": "Hirshfeld's and Voronoi's, in our DFT code", "nearest_atoms_of_the_replaced_atom_Å": {"O": [1.64, 1.64, 1.64, 1.65]}, "by_charge": {"+3": {"nearest_atoms_Å": {"O": [1.53, 1.53, 1.53, 1.54]}, "guest_off_its_site_Å": 0.01, "largest_move_of_a_host_atom_Å": 0.22, "the_cell's_moment_μB": 0, "highest_filled_orbital": {"eV": -0.4, "percent_on_the_guest": 0}, "lowest_empty_orbital": {"eV": 11.23, "percent_on_the_guest": 10}}, "+1": {"nearest_atoms_Å": {"O": [1.63, 1.65, 1.65, 2.39]}, "guest_off_its_site_Å": 0.12, "largest_move_of_a_host_atom_Å": 0.7, "the_cell's_moment_μB": 0, "highest_filled_orbital": {"eV": 3.48, "percent_on_the_guest": 36}, "lowest_empty_orbital": {"eV": 10.45, "percent_on_the_guest": 40}}, "0": {"nearest_atoms_Å": {"O": [1.67, 1.69, 2.21, 2.36]}, "guest_off_its_site_Å": 0.4, "largest_move_of_a_host_atom_Å": 0.62, "the_cell's_moment_μB": 1, "moment_on_the_guest_μB": 0.53, "highest_filled_orbital": {"eV": 4.57, "percent_on_the_guest": 51}, "lowest_empty_orbital": {"eV": 9.05, "percent_on_the_guest": 50}}, "-1": {"nearest_atoms_Å": {"O": [1.88, 1.89, 1.92], "Be": [2.27, 2.32]}, "guest_off_its_site_Å": 0.44, "largest_move_of_a_host_atom_Å": 0.51, "the_cell's_moment_μB": 0, "highest_filled_orbital": {"eV": 5.23, "percent_on_the_guest": 51}, "lowest_empty_orbital": {"eV": 10.59, "percent_on_the_guest": 41}}, "-2": {"nearest_atoms_Å": {"O": [1.66, 2.04], "Be": [2.0, 2.12]}, "guest_off_its_site_Å": 0.87, "largest_move_of_a_host_atom_Å": 0.68, "the_cell's_moment_μB": 1, "moment_on_the_guest_μB": 0.54, "highest_filled_orbital": {"eV": 4.95, "percent_on_the_guest": 48}, "lowest_empty_orbital": {"eV": 9.38, "percent_on_the_guest": 48}}, "-3": {"nearest_atoms_Å": {"O": [1.82, 2.07], "Be": [1.98, 2.12]}, "guest_off_its_site_Å": 0.87, "largest_move_of_a_host_atom_Å": 0.85, "the_cell's_moment_μB": 0, "highest_filled_orbital": {"eV": 5.43, "percent_on_the_guest": 49}, "lowest_empty_orbital": {"eV": 12.38, "percent_on_the_guest": 10}}, "-5": {"nearest_atoms_Å": {"Be": [2.09, 2.1, 2.11, 2.12, 2.15, 2.51], "O": [2.35, 2.38, 2.43, 2.53]}, "guest_off_its_site_Å": 0.45, "largest_move_of_a_host_atom_Å": 1.05, "the_cell's_moment_μB": 0, "highest_filled_orbital": {"eV": 5.06, "percent_on_the_guest": 42}, "lowest_empty_orbital": {"eV": 12.28, "percent_on_the_guest": 8}}}}}, "structure": {"host": {"relaxed_in": "r²SCAN", "relaxed_by": "our DFT code", "cell": {"a": 2.691, "c": 4.371}, "sites": [["Be", "2b", "1/3", "2/3", 0], ["O", "2b", "1/3", "2/3", 0.3777]], "starting_structure": "a measured one from the Crystallography Open Database"}, "defect_in_r²SCAN": {"supercell_vectors_Å": [[6.727, 6.991, 0.0], [-2.691, 9.321, 0.0], [4.036, 2.33, 8.741]], "the_16_nearest_atoms_from_the_guest_by_charge_Å": {"+3": [["O", 1.27, -0.73, -0.51], ["O", -1.27, -0.73, -0.51], ["O", 0.0, 1.46, -0.51], ["O", 0.0, 0.0, 1.55], ["O", 0.0, 0.0, -2.74], ["Be", -1.35, -2.47, 0.05], ["Be", 2.82, 0.07, 0.05], ["Be", -1.48, -0.85, 2.25], ["Be", -1.47, 2.41, 0.05], ["Be", 1.48, -0.85, 2.25], ["Be", 1.35, -2.48, 0.06], ["Be", -2.83, 0.07, 0.05], ["Be", 0.0, 1.71, 2.25], ["Be", 1.47, 2.42, 0.05], ["Be", -1.36, -0.78, -2.38], ["Be", 1.36, -0.78, -2.38]], "+1": [["O", -0.24, 0.13, 1.63], ["O", -0.1, 1.55, -0.6], ["O", -1.39, -0.69, -0.61], ["O", 1.85, -1.08, -0.98], ["Be", 1.4, -0.81, 2.08], ["Be", -0.08, 1.7, 2.14], ["Be", -1.52, -0.79, 2.14], ["Be", 1.41, 2.35, -0.1], ["Be", -1.36, -2.4, -0.1], ["Be", 2.76, -0.07, -0.21], ["Be", 1.44, -2.37, -0.21], ["Be", -1.46, 2.4, -0.09], ["Be", -2.82, 0.07, -0.09], ["O", 0.01, -0.01, -2.83], ["Be", -0.02, 1.54, -2.42], ["Be", -1.35, -0.76, -2.41]], "0": [["O", -0.43, 0.0, 1.71], ["O", -0.38, 1.55, -0.77], ["O", 1.4, -1.11, -1.01], ["O", -1.94, -0.98, -0.85], ["Be", 2.42, -0.12, -0.24], ["Be", 1.06, -0.88, 2.05], ["Be", 1.07, 2.25, -0.19], ["Be", -0.36, 1.57, 2.09], ["Be", 1.06, -2.48, -0.28], ["O", 2.38, -0.1, 1.46], ["Be", -1.76, -0.88, 2.03], ["O", 1.01, 2.25, 1.46], ["Be", -1.74, 2.27, -0.2], ["Be", -0.34, 1.45, -2.46], ["O", 2.38, 1.44, -0.77], ["Be", 1.09, -0.93, -2.52]], "-1": [["O", -1.65, -0.46, -0.83], ["O", -0.05, 0.37, 1.87], ["O", 1.63, -0.5, -0.88], ["Be", 1.22, -1.9, -0.13], ["Be", -1.31, -1.91, -0.12], ["Be", 1.35, -0.43, 2.14], ["O", -0.04, 2.42, -0.89], ["Be", -1.43, -0.42, 2.15], ["Be", 2.73, 0.41, -0.19], ["Be", 1.37, -0.38, -2.43], ["Be", -1.42, -0.37, -2.41], ["Be", -2.78, 0.43, -0.18], ["O", 1.34, -1.97, 1.56], ["Be", -0.04, 1.97, 2.07], ["O", -0.05, -2.76, -0.74], ["O", -1.41, -1.96, 1.55]], "-2": [["O", 0.86, 0.44, 1.41], ["O", -1.25, -0.77, -1.34], ["Be", -1.1, -0.77, 1.55], ["Be", -0.72, 1.93, -0.47], ["Be", -0.91, -2.14, -0.58], ["Be", -2.33, 0.18, -0.63], ["O", 2.04, -0.66, -1.22], ["O", 0.54, 2.13, -1.32], ["Be", 0.55, 1.89, 1.7], ["Be", 1.95, -0.59, 1.67], ["O", -2.39, 0.17, 1.1], ["O", -1.0, -2.32, 1.12], ["Be", 1.78, -2.07, -0.6], ["O", -0.85, 2.5, 1.12], ["O", 1.79, -2.12, 1.08], ["O", -2.23, 1.72, -1.15]], "-3": [["O", 0.77, 0.47, 1.61], ["Be", -1.26, -0.73, 1.34], ["O", -1.29, -0.75, -1.43], ["Be", -0.77, 1.88, -0.57], ["Be", 1.84, -0.61, 1.51], ["Be", -1.03, -2.15, -0.75], ["Be", -2.4, 0.16, -0.75], ["Be", 0.42, 1.94, 1.58], ["O", 2.07, -0.73, -1.5], ["O", 0.4, 2.16, -1.5], ["Be", 1.65, -2.02, -0.75], ["O", -2.56, 0.19, 0.94], ["O", -1.13, -2.32, 0.93], ["O", -0.98, 2.53, 0.98], ["O", 1.7, -2.16, 0.94], ["O", -2.29, 1.71, -1.27]], "-5": [["Be", 0.89, -1.0, 1.59], ["Be", 0.02, 0.93, -1.89], ["Be", -1.44, 1.55, 0.03], ["Be", -0.23, 1.12, 1.79], ["Be", 1.03, 1.89, -0.04], ["O", 1.64, -1.46, -0.84], ["O", -0.44, 2.13, -1.02], ["O", -0.31, -0.36, 2.38], ["Be", 2.47, -0.36, -0.09], ["O", -1.98, -1.36, -0.71], ["O", -0.22, -0.44, -2.79], ["Be", 1.18, -1.22, -2.27], ["O", 2.57, 1.19, -0.59], ["O", 1.15, 2.05, 1.69], ["Be", 1.16, -2.72, -0.11], ["O", 2.47, -0.34, 1.6]]}}}, "notes": {"on all the methods": ["Charges from +3 to −5 were calculated, in a supercell of 104 atoms whose images lie 9.7 Å apart. There, at one mean-value k-point, away from Γ, VASP relaxed 134 defect structures with PBEsol, and then, with r²SCAN, the best at each charge that the defect held. A relaxation stops, often at its first step in the second functional, once it is predicted to gain under 4 meV more in the first or 8 meV in the second (16 after its first step), and that gain is counted. One that runs out of steps may have up to 50 meV left. The size correction (after Kumagai and Oba) uses a static permittivity of 6.7 to 7.5 by axis. Of the structures in PBEsol, 72 began from random distortions, at charges of +3, +2, +1, 0, −1, −2, −3 and −5. Where PBEsol left other forms near the best there, the lowest few were relaxed in r²SCAN too. Last, 18 in PBEsol began from the best structure of a nearby charge. That stage, with its finds carried to nearby charges, lowered the first supercell's own state by 0.29 eV at −3. Since the first supercell's size can decide between close structures, two more of them, at charges of +1 and −2, were relaxed in r²SCAN in a larger one too. So was one that came of relaxing a winner's structure at a nearby charge in the first supercell, at a charge of −1. For the charge −2 such a structure lies 0.10 eV (1% of HSE06's gap) below the earlier choice there, and 0.04 eV below it in the first supercell. It takes that one's place in both cells. A structure that was replaced didn't go on to the hybrids, in which it could be the lower.", "Only the nearest neighbours are listed, so longer bonds may be left out.", "Every value leaves out spin–orbit coupling, which in r²SCAN hardly changes the host's gap.", "The host was relaxed with its symmetry kept. On a coarser k-mesh that both codes took, VASP's gap with the supercell's PAW files differs from our DFT code's in HSE06 by +0.000 eV (+0.0%), and in DD-RSH-CAM by −0.006 eV (−0.1%).", "DD-RSH-CAM's share of exact exchange comes from the electronic permittivity in r²SCAN, and wasn't made self-consistent. Fitted to the screening in the random-phase approximation on r²SCAN's bands, its inverse range is 1.55 Å⁻¹.", "The search can still miss a lower structure. In 91 settled defects of a random sample, twelve further random starting structures at each charge that they held lowered the least energy at some Fermi level by over 0.1 eV in 11, in r²SCAN's first supercell. The median of those falls was 0.4 eV (17% of the gap), and the largest 1.9 eV. Counting unstable charges too, 27 of 424 states fell by over 0.1 eV. This record's values include no such further random structures.", "At a charge of −3, the stage with random starts replaced the search's earlier state, for a gain of under 0.5 eV. That earlier state didn't go on to any larger supercell or hybrid, where it could be the lower. ", "To scale any error here, 0.1 eV is 1% of this crystal's gap in HSE06. The tests and other runs of ours that the methods' notes cite mostly used earlier builds of the programs."], "on r²SCAN": ["Aligned by the mean electrostatic potential, HSE06's valence-band top lies 0.89 eV below r²SCAN's, and its conduction-band bottom 0.10 eV above r²SCAN's, whose gap is 8.57 eV with the supercell's settings. Unless it is said below, a deep level stays put while those edges move, so its depth changes by that edge's shift.", "With r²SCAN, VASP also relaxed the states that are stable or nearly so in a larger supercell, of 224 atoms whose images lie 12.5 Å apart, and corrected them likewise. That changed their energies by −0.18 eV at +3, −0.09 eV at +2, −0.05 eV at +1, −0.08 eV at 0, −0.17 eV at −1, −0.34 eV at −2, −0.52 eV at −3, −0.85 eV at −4 and −0.76 eV at −5. The results include those changes, while the structures and the relaxation that follows a capture are the first cell's. Any other charge takes the change of the nearest one that was repeated, or of that one's earlier structure where the larger cell chose another. Counting from the valence-band top, and with the structures that the larger cell chose, the first cell alone gave (+3/+1) at 4.52 eV; (+1/0) at 5.75 eV; (0/−1) at 6.09 eV; (−1/−2) at 7.06 eV; (−2/−3) at 7.47 eV; (−3/−5) at 8.92 eV. A still larger cell might move (−1/−2), (−2/−3) and (−3/−5) by up to as much again, either way.", "The level (+3/+1) takes more than one electron at once (negative U), and there the charge +2 lies 0.25 eV higher. The level (−3/−5) takes more than one electron at once (negative U), and there the charge −4 lies 0.51 eV higher.", "At a charge of +3, it has 4 O at 1.55 Å, where Be had 4 O at 1.64 Å. At a charge of +1, it has 3 O at 1.66 Å, where Be had 4 O at 1.64 Å (of which 1 O is now 2.36 Å away). At a charge of 0, with one unpaired electron and 54% of the atoms' spin on one P, it has 3 O at 1.76 to 2.05 Å, where Be had 4 O at 1.64 Å (of which 1 O is now 2.33 Å away), and lies 0.4 Å off the site. At a charge of −1, it has 3 O at 1.91 Å and 2 Be at 2.26 to 2.32 Å, where Be had 4 O at 1.64 Å (of which 1 O is now 2.58 Å away), and lies 0.4 Å off the site. At a charge of −2, with one unpaired electron and 50% of the atoms' spin on one P, it has 2 O at 1.70 to 1.99 Å and 1 Be at 2.05 Å, where Be had 4 O at 1.64 Å (of which 2 O are now 2.47 to 2.56 Å away), and lies 0.8 Å off the site.", "At a charge of +2 the defect can capture a hole from the valence-band top, which frees 4.83 eV. The atoms then move, by 2.1 amu^½ Å in mass-weighted distance, and give 3.04 eV to phonons, so the emission peaks at 1.79 eV. Of that relaxation, 0.49 eV is the correction for the cell's size, mostly for the ions' polarisation beyond it. The motion and its forces are only those within the cell. By the forces that set off that motion, the phonons' mean energy is 85 meV, and so the Huang–Rhys factor is 36. That makes the band 1.19 eV wide at half its height in the cold, and 1.24 eV at 300 K. The two states' parabolas cross 0.26 eV up, which is the classical barrier to capture without light. Any error in HSE06's gap passes into these energies. This capture is at the level (+3/+2), 4.83 eV above the valence-band top and 4.74 eV below the conduction-band bottom. That isn't among the levels above, since the state at a charge of +2 misses being stable by 0.25 eV where it comes nearest. In that state, with one unpaired electron and 70% of the atoms' spin on one P and two O, it has 4 O at 1.64 Å, where Be had 4 O at 1.64 Å. Stiff modes rule the phonons' mean energy, so the Huang–Rhys factor is a lower bound. The hole is taken from its band's edge, though by this method it first traps itself in this crystal, by 0.62 eV, which would lower the zero-phonon line by as much. In our tests of an earlier version of this method in GaN, emission peaks were 0.15 to 0.9 eV too low, or 4 to 26% of its gap.", "At a charge of −3 at least one starting structure didn't settle, or moved atoms too far out for this cell, and is left out. At a charge of −5 the correction for the cell's size is 5.8 eV. It takes the charge as a point, and hasn't been tested here at so high a charge, so what rests on that state is less sure than usual.", "O₂ is taken as no richer than at 1000 K and 1 bar, and all else is at 0 K. With the Fermi level less than 2.36 eV above the valence-band top, or less than 0.45 eV below the conduction-band bottom, its energy is below zero, so it would form until it had pushed the Fermi level back.", "The size correction reaches 5.8 eV in the first supercell, so the energy at a charge of +3, +2, −3, −4 and −5 is less sure. Its structure at a charge of −3 and −5 isn't described here, and may differ by bonds that are broken or made. HSE06 often makes so wide a gap too narrow, by a few tenths of an eV or, in the widest, by over 2 eV, so levels may lie further from one edge or both than is given, and one just inside the true gap may be missed. The edges' error also passes into the formation energies of charged states, and of those with a shallow or localised carrier.", "The chemical potentials rest on energies at 0 K in r²SCAN, by our DFT code, of the elements, the host and any competing phases, each relaxed within its symmetry and searched for lower magnetic states in small cells. Those phases were picked from lists of known and predicted crystals by earlier calculations and learned potentials' estimates, so one may have been missed. Unmeasured cells that seem to be only the host with a little of the guest weren't counted.", "The potentials depend on a compound of which our lists have no measured structure. If it isn't really so stable, the defect would usually cost less."], "on HSE06": ["Our DFT code then relaxed the perfect cell and nine of the defect's structures in HSE06, on the same lattice. The perfect cell's atoms hardly moved. The valence-band top and the gap of 9.56 eV are HSE06's by our DFT code for the crystal's own cell, whose atoms were relaxed likewise, but on a k-mesh and with its symmetry kept. That hardly changed the gap.", "At each structure's end our DFT code searched for a lower electronic state, with the net spin free. The atoms were held in that search, so it can miss a state that is lower only once they have moved. For the states that count it found none more than 0.03 eV lower.", "With r²SCAN, VASP also relaxed the states that are stable or nearly so in a larger supercell, of 224 atoms whose images lie 12.5 Å apart, and corrected them likewise. That changed their energies by −0.18 eV at +3, −0.09 eV at +2, −0.05 eV at +1, −0.08 eV at 0, −0.17 eV at −1, −0.34 eV at −2, −0.52 eV at −3, −0.85 eV at −4 and −0.76 eV at −5. HSE06 wasn't run in that cell, and its energies at those charges are given the same changes. A still larger cell might move a level by up to as much again, either way. Any other charge takes the change of the nearest one that was repeated, or of that one's earlier structure where the larger cell chose another.", "As the Fermi level rises through the gap, the defect's charge goes from +3 to +1, then 0, then −1, then −2, then −3, then −5. (+3/+1) lies 4.45 eV above the valence-band top and 5.11 eV below the conduction-band bottom. It takes more than one electron at once (negative U), and there the charge +2 lies 0.40 eV higher. (+1/0) lies 5.69 eV above the valence-band top and 3.87 eV below the conduction-band bottom. (0/−1) lies 5.82 eV above the valence-band top and 3.75 eV below the conduction-band bottom. (−1/−2) lies 6.77 eV above the valence-band top and 2.79 eV below the conduction-band bottom. (−2/−3) lies 7.05 eV above the valence-band top and 2.51 eV below the conduction-band bottom. (−3/−5) lies 8.65 eV above the valence-band top and 0.92 eV below the conduction-band bottom. It takes more than one electron at once (negative U), and there the charge −4 lies 0.69 eV higher.", "Counting from the valence-band top, the study from r²SCAN's energies, in the same gap, has (+3/+1) at 4.58 eV; (+1/0) at 5.72 eV; (0/−1) at 6.00 eV; (−1/−2) at 6.88 eV; (−2/−3) at 7.30 eV; (−3/−5) at 8.80 eV.", "At a charge of +3, it has 4 O at 1.54 Å, where Be had 4 O at 1.64 Å. At a charge of +1, it has 3 O at 1.66 Å, where Be had 4 O at 1.64 Å (of which 1 O is now 2.35 Å away). At a charge of 0, with one unpaired electron and 52% of the atoms' spin on one P, it has 2 O at 1.72 Å, where Be had 4 O at 1.64 Å (of which 2 O are now 2.14 to 2.34 Å away), and lies 0.4 Å off the site. At a charge of −1, it has 3 O at 1.90 to 1.93 Å and 2 Be at 2.26 to 2.32 Å, where Be had 4 O at 1.64 Å (of which 1 O is now 2.57 Å away), and lies 0.4 Å off the site. At a charge of −2, with one unpaired electron and 52% of the atoms' spin on one P, it has 2 O at 1.69 to 2.01 Å and 1 Be at 2.02 Å, where Be had 4 O at 1.64 Å (of which 2 O are now 2.49 to 2.58 Å away), and lies 0.8 Å off the site.", "The defect's own relaxation in HSE06 gained 0.00 eV at +3, 0.00 eV at +2, 0.02 eV at +1, 0.03 eV at 0, 0.01 eV at −1, 0.03 eV at −2, 0.01 eV at −3, 0.02 eV at −4 and 0.03 eV at −5.", "The following capture's numbers are only for information, and aren't settled, since one of its two states isn't counted as stable. At a charge of +2 the defect can capture a hole from the valence-band top, which frees 4.85 eV. The atoms then move, by 2.1 amu^½ Å in mass-weighted distance, and give 3.11 eV to phonons, so the emission peaks at 1.74 eV. Of that relaxation, 0.48 eV is the correction for the cell's size, mostly for the ions' polarisation beyond it. The motion and its forces are only those within the cell. By the forces that set off that motion, the phonons' mean energy is 87 meV, and so the Huang–Rhys factor is 36. That makes the band 1.22 eV wide at half its height in the cold, and 1.27 eV at 300 K. The two states' parabolas cross 0.24 eV up, which is the classical barrier to capture without light. Any error in HSE06's gap passes into these energies. This capture is at the level (+3/+2), 4.85 eV above the valence-band top and 4.72 eV below the conduction-band bottom. That isn't among the levels above, since the state at a charge of +2 misses being stable by 0.40 eV where it comes nearest. In that state, with one unpaired electron and 40% of the atoms' spin on one P, it has 4 O at 1.64 Å, where Be had 4 O at 1.64 Å.", "At a charge of −3 at least one starting structure didn't settle, or moved atoms too far out for this cell, and is left out. At a charge of −5 the correction for the cell's size is 6.7 eV. It takes the charge as a point, and hasn't been tested here at so high a charge, so what rests on that state is less sure than usual.", "The charge 0 is stable by only 0.06 eV, which is within this method's error, so it may not be stable at all. HSE06 often makes so wide a gap too narrow, by a few tenths of an eV or, in the widest, by over 2 eV, so levels may lie further from one edge or both than is given, and one just inside the true gap may be missed."], "on DD-RSH-CAM": ["Our DFT code then relaxed the perfect cell and nine of the defect's structures in DD-RSH-CAM, on the same lattice. The perfect cell's atoms hardly moved. The valence-band top and the gap of 11.66 eV are DD-RSH-CAM's by our DFT code for the crystal's own cell, whose atoms were relaxed likewise, but on a k-mesh and with its symmetry kept. That narrowed the gap by 0.01 eV. DD-RSH-CAM's share of exact exchange falls from 100% at short range to 34% at long range, which is the inverse of the crystal's electronic permittivity, and is half way between at 0.3 Å.", "At each structure's end our DFT code searched for a lower electronic state, with the net spin free. The atoms were held in that search, so it can miss a state that is lower only once they have moved. For the states that count it found none more than 0.03 eV lower.", "With r²SCAN, VASP also relaxed the states that are stable or nearly so in a larger supercell, of 224 atoms whose images lie 12.5 Å apart, and corrected them likewise. That changed their energies by −0.18 eV at +3, −0.09 eV at +2, −0.05 eV at +1, −0.08 eV at 0, −0.17 eV at −1, −0.34 eV at −2, −0.52 eV at −3, −0.85 eV at −4 and −0.76 eV at −5. DD-RSH-CAM wasn't run in that cell, and its energies at those charges are given the same changes. A still larger cell might move a level by up to as much again, either way. Any other charge takes the change of the nearest one that was repeated, or of that one's earlier structure where the larger cell chose another.", "As the Fermi level rises through the gap, the defect's charge goes from +3 to +1, then 0, then −1, then −2, then −3, then −5. (+3/+1) lies 6.07 eV above the valence-band top and 5.59 eV below the conduction-band bottom. It takes more than one electron at once (negative U), and there the charge +2 lies 0.53 eV higher. (+1/0) lies 7.28 eV above the valence-band top and 4.39 eV below the conduction-band bottom. (0/−1) lies 7.31 eV above the valence-band top and 4.36 eV below the conduction-band bottom. (−1/−2) lies 8.01 eV above the valence-band top and 3.66 eV below the conduction-band bottom. (−2/−3) lies 8.38 eV above the valence-band top and 3.29 eV below the conduction-band bottom. (−3/−5) lies 10.09 eV above the valence-band top and 1.57 eV below the conduction-band bottom. It takes more than one electron at once (negative U), and there the charge −4 lies 0.78 eV higher.", "Counting from the valence-band top, the study from r²SCAN's energies, in HSE06's gap of 9.6 eV, has (+3/+1) at 4.58 eV; (+1/0) at 5.72 eV; (0/−1) at 6.00 eV; (−1/−2) at 6.88 eV; (−2/−3) at 7.30 eV; (−3/−5) at 8.80 eV. That puts (+3/+1) 4.99 eV, (+1/0) 3.84 eV, (0/−1) 3.57 eV, (−1/−2) 2.68 eV, (−2/−3) 2.27 eV and (−3/−5) 0.77 eV below HSE06's conduction-band bottom.", "At a charge of +3, it has 4 O at 1.53 Å, where Be had 4 O at 1.64 Å. At a charge of +1, it has 3 O at 1.64 Å, where Be had 4 O at 1.64 Å (of which 1 O is now 2.39 Å away). At a charge of 0, with one unpaired electron and 53% of the atoms' spin on one P, it has 2 O at 1.67 to 1.69 Å, where Be had 4 O at 1.64 Å (of which 2 O are now 2.21 to 2.36 Å away), and lies 0.4 Å off the site. At a charge of −1, it has 3 O at 1.88 to 1.92 Å and 1 Be at 2.27 Å, where Be had 4 O at 1.64 Å (of which 1 O is now 2.60 Å away), and lies 0.4 Å off the site. At a charge of −2, with one unpaired electron and 54% of the atoms' spin on one P, it has 1 O at 1.66 Å and 1 Be at 2.00 Å, where Be had 4 O at 1.64 Å (of which 3 O are now 2.04 to 2.62 Å away), and lies 0.9 Å off the site.", "The defect's own relaxation in DD-RSH-CAM gained 0.04 eV at +3, 0.03 eV at +2, 0.06 eV at +1, 0.13 eV at 0, 0.01 eV at −1, 0.07 eV at −2, 0.07 eV at −3, 0.04 eV at −4 and 0.07 eV at −5.", "At a charge of 0 the defect can capture a hole from the valence-band top, which frees 7.28 eV. The atoms then move, by 2.9 amu^½ Å in mass-weighted distance, and give 2.71 eV to phonons, so the emission peaks at 4.57 eV. Of that relaxation, 0.45 eV is the correction for the cell's size, mostly for the ions' polarisation beyond it. The motion and its forces are only those within the cell. By the forces that set off that motion, the phonons' mean energy is 68 meV, and so the Huang–Rhys factor is 40. That makes the band 1.01 eV wide at half its height in the cold, and 1.09 eV at 300 K. The two states' parabolas cross 1.9 eV up, which is the classical barrier to capture without light. Any error in DD-RSH-CAM's gap passes into these energies. Stiff modes rule the phonons' mean energy, so the Huang–Rhys factor is a lower bound. This hybrid's light, as it's calculated here, wasn't checked against measurement.", "At a charge of −3 at least one starting structure didn't settle, or moved atoms too far out for this cell, and is left out. At a charge of −5 the correction for the cell's size is 6.6 eV. It takes the charge as a point, and hasn't been tested here at so high a charge, so what rests on that state is less sure than usual.", "The charge 0 is stable by only 0.01 eV, which is within this method's error, so it may not be stable at all. In our tests on oxides of Zn, Cd or main-group metals, DD-RSH-CAM's gap was usually wider than the measured one, in nine of them by 0.7 eV on average. So this gap may be too wide, and levels may lie nearer one edge or both than is given."]}, "run_times": ["HSE06 single point, with a search for lower states, in our DFT code, 2 runs (104 atoms): 85 to 123 s each on 8 vCPUs (AMD EPYC, Intel Xeon).", "HSE06 relaxation, with a search for lower states, in our DFT code, 10 runs (104 atoms): 61 to 915 s each on 8 vCPUs (AMD EPYC, Intel Xeon).", "HSE06 band edges of the host in our DFT code, 2 runs (4 atoms): 5 to 6 s each on 16 vCPUs (AMD EPYC).", "HSE06 relaxation of the host's own cell in our DFT code (4 atoms): 7 s on 8 vCPUs (AMD EPYC).", "DD-RSH-CAM single point, with a search for lower states, in our DFT code, 2 runs (104 atoms): 230 to 282 s each on 8 vCPUs (AMD EPYC, Intel Xeon).", "DD-RSH-CAM relaxation, with a search for lower states, in our DFT code, 10 runs (104 atoms): 119 to 2,365 s each on 8 vCPUs (AMD EPYC, Intel Xeon).", "DD-RSH-CAM band edges of the host in our DFT code (4 atoms): 6 s on 16 vCPUs (AMD EPYC).", "DD-RSH-CAM relaxation of the host's own cell in our DFT code (4 atoms): 14 s on 8 vCPUs (AMD EPYC).", "DD-RSH-CAM band edges of the host in our DFT code (4 atoms): 28 s on 8 vCPUs (Intel Xeon).", "HSE06 single point of a reference in our DFT code, 2 runs (2 to 4 atoms): 10 to 20 s each on 8 vCPUs (AMD EPYC).", "r²SCAN single point, with a search for lower states, in our DFT code, 8 runs (104 atoms): 45 to 151 s each on 8 vCPUs (Intel Xeon).", "r²SCAN single point of a reference in our DFT code, 2 runs (2 to 4 atoms): 3 s each on 8 vCPUs (AMD EPYC).", "G₀W₀ of the host in our DFT code (4 atoms): 12 s on 16 vCPUs (Intel Xeon).", "G₀W₀ of a doped supercell in our DFT code, 5 runs (104 atoms): 36 to 108 s each on 16 vCPUs (AMD EPYC, Intel Xeon)."]}